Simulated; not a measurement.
{"formula": "RhNbO4", "space_group": "P2/c", "property": "band gap", "method": {"name": "HSE06, without phonons or spin–orbit coupling, but for the values that name the coupling", "program": "our DFT code", "known_error": "In our tests on 13 compounds of Ru, Rh or Os without moments, to which it gave under 2.3 eV, HSE06's gap was always wider than the measured one, by 0.35 eV on average."}, "notes": ["Coordinates of k are in the reciprocal axes of the conventional cell."], "caution": "The crystal's structure or ground state is in some doubt; see the notes after the results.", "structure": {"cell": {"a": 4.539, "b": 5.695, "c": 5.111, "beta": 90.96}, "sites": [["Rh", "2e", 0, 0.1445, 0.25], ["Nb", "2f", 0.5, 0.6684, 0.25], ["O", "4g", 0.2337, 0.1171, 0.9175], ["O", "4g", 0.2729, 0.3894, 0.4232]], "relaxed_in": "r²SCAN", "starting_structure": "a calculated one from the Alexandria database"}, "values": {"band_gap_eV": 1.97, "gap_type": "indirect", "valence_top_at": "zone-boundary point k = (0.5, 0.5, 0)", "conduction_bottom_at": "Γ", "least_direct_gap_eV": 2.16, "least_direct_gap_at": "zone-boundary point k = (0.5, 0.5, 0)", "band_gap_with_spin_orbit_eV": 1.96}, "ground_state": {"method": "r²SCAN", "program": "our DFT code", "energy_above_hull_meV_per_atom": 32, "band_gap_eV": 0.76, "magnetic_order": "none"}, "repeats": [{"of": "relaxation and ground state", "report": ["VASP relaxed RhNbO₄ again in r²SCAN, from our DFT code's structure but with its own starting spins, with VASP's own PAW files and energies of the elements. Our DFT code's values are in brackets.", "It has space group P2/c, with a = 4.539 Å (4.539 Å), b = 5.696 Å (5.695 Å), c = 5.113 Å (5.111 Å), β = 90.96° (90.96°).", "Formation energy: −2.061 eV per atom (−2.050).", "Volume: 11.01 Å³ per atom (11.01).", "Gap in HSE06: 1.96 eV (1.97).", "Gap in r²SCAN: 0.74 eV (0.76).", "For the gap, VASP ran HSE06 on a coarse k-mesh. Its gap is corrected by the change in our DFT code's from that mesh to the ground state's, which is under 0.01 eV."], "run_times": {"this_calculation": ["The learned potential PET-OMat, finite-difference Hessian to precondition DFT's relaxation (12 atoms): 9 s on 4 vCPUs (AMD EPYC).", "Our DFT code, HSE06 single point with band energies (12 atoms, 24 k-points, bands at 2 k-points): 18 s on 16 vCPUs (Intel Xeon)."]}}, {"of": "a study of the band edges with spin–orbit coupling", "report": ["VASP calculated the crystal again in r²SCAN with spin–orbit coupling, self-consistently and with no atom moved. VASP's levels were taken at the k-points of our DFT code's edges. The bands without the coupling are our DFT code's.", "Band gap with the coupling: 0.74 eV, indirect, from the zone-boundary point k = (0.5, 0.5, 0) to Γ. Here k is in the reciprocal axes of the conventional cell.", "Without the coupling, neither edge is a threefold level that lies clear of the other bands, so no split-off energy is given.", "The crystal has an inversion, which with time reversal keeps every level twofold, so no band's spins are split."]}], "notes_on_the_results": {"notes": ["The gap with spin–orbit coupling is HSE06's, less the 0.01 eV that the coupling takes from the gap in r²SCAN on this structure.", "The remaining notes are on the crystal's structure and ground state.", "The crystal lies 32 meV per atom above another structure of this formula, one from our own calculations in space group P-42_1m."]}, "run_times": {"this_property": ["Our DFT code, HSE06 single point with band energies (12 atoms, 108 k-points, bands at 4 k-points): 27 s on 16 vCPUs (Intel Xeon).", "Our DFT code, r²SCAN+SOC single point with band energies (12 atoms, 108 k-points, with a search for the band edges over many further k-points): 17 s on 16 vCPUs (Intel Xeon).", "Together these used 12 vCPU-minutes.", "Of these, the runs added for a study of the band edges with spin–orbit coupling (methods run: r²SCAN+SOC) used 4.5 vCPU-minutes.", "A calculation may also rest on runs that weren't added for it."]}}